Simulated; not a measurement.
{"formula": "Tl4CePu3S8", "space_group": "R-3m", "property": "magnetic ground state among collinear orders", "method": {"name": "r²SCAN+rVV10", "program": "dft", "known_error": "On compounds of Ce, Yb and the actinides in our tests, it told rightly whether a magnet has a net moment or is an antiferromagnet in 29 of 41, and gave moments to 30 of 43 that have no magnetic order."}, "notes": ["The moments are spins alone, and a site's is that within a sphere whose radius is about 0.4 of its atom's shortest bond.", "A label such as S1 counts that element's sites, in the structure's order.", "r²SCAN leaves the 4f electron of trivalent Ce at the Fermi level, which can make an insulator a metal. A partly filled 4f shell has several states in r²SCAN, and a calculation can end in one that is up to 0.1 eV per atom above the lowest.", "A partly filled 5f shell has several states in r²SCAN, and a calculation can end in one that is up to 0.1 eV per atom above the lowest, with another gap and another ranking of the magnetic orders.", "The moments on plutonium are the spins alone, without the orbital moment, which opposes the spin and is usually as large or larger. The real moments on plutonium, and their order, may be quite different, or they may vanish. With five 5f electrons plutonium's real moment is about 1 μB at most, and with six it is zero, so a larger spin here doesn't mean a larger real moment.", "r²SCAN puts the filled 5f levels of plutonium too high and the empty ones too low, so the real gap may be much wider than r²SCAN's. The ground state leaves out spin–orbit coupling, which may narrow or close its gap.", "The moment on Ce is the spin alone, without the orbital moment, which opposes the spin and is usually larger."], "caution": "Some of these results are doubtful; see the notes after them.", "values": {"magnetic_order": "ferromagnetic", "kind_of_order_is_decided_in_this_method": false, "net_moment_μB_per_formula_unit": 16.0, "magnetisation_T": 0.43, "site_moments_μB": {"Ce": 0.98, "Pu": 4.74, "S1": -0.07, "S2": -0.05}, "list_of_orders": [{"order": "spins opposed in none of the Pu–Pu pairs at 4.13 Å, none of the Ce–Pu pairs at 4.13 Å and all at 7.74 Å", "energy_meV_per_magnetic_atom": -0.7}, {"order": "parallel spins", "energy_meV_per_magnetic_atom": 0}, {"order": "Ce opposed to Pu (spins opposed in none of the Pu–Pu pairs at 4.13 Å, all of the Ce–Pu pairs at 4.13 Å and all at 7.74 Å)", "energy_meV_per_magnetic_atom": 5.8}]}, "structure": {"cell": {"a": 8.258, "c": 22.102}, "sites": [["Tl", "3a", 0, 0, 0], ["Tl", "9e", 0.5, 0, 0], ["Ce", "3b", 0, 0, 0.5], ["Pu", "9d", 0.5, 0, 0.5], ["S", "6c", 0, 0, 0.2333], ["S", "18h", 0.1649, 0.8351, 0.0988]], "relaxed_in": "r²SCAN+rVV10", "starting_structure": "a calculated one from the Alexandria database"}, "ground_state": {"method": "r²SCAN+rVV10", "program": "dft", "energy_above_hull_meV_per_atom": 0}, "notes_on_the_results": {"notes": ["By their coarse meshes of k-points, the list's energies can be several meV off.", "The magnetic order is undecided, since the lowest states are too close to rank with confidence. The values are for one of them.", "This is the lowest state found from eight collinear starts. The list's distances and energies, per Ce or Pu atom, are from rougher runs with fewer k-points, on the structure relaxed from parallel spins. With the two compared states relaxed and with the full k-points, the lowest of them no longer lies lower. The list leaves out further states, from +9.0 up.", "Its bands and formation energy have no values with spin–orbit coupling, since the further runs for that didn't find the crystal's gap again, even without the coupling.", "The sizes of their spin moments in μB with the coupling, and in brackets without it, are: Ce 0.90 (0.94), Pu 4.56 (4.74), net 15.51 (16.00) per formula unit."]}}